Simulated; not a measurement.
{"formula": "CsAcSeS", "space_group": "R3m", "property": "electric field gradients and quadrupole couplings", "method": {"name": "r²SCAN+rVV10", "program": "dft", "known_error": "In our tests on 74 crystals, 83 quadrupole couplings of various elements lay typically 10% from the measured ones, and within 25% four times in five, though small ones can be far off."}, "notes": ["The gradients are for atoms at rest. Vzz is the tensor's principal value of largest size. A coupling is the size of eQVzz/h, for the isotope's tabulated quadrupole moment Q (Stone, IAEA, INDC(NDS)-0833, 2021).", "We haven't compared a gradient at Ac with measurement, so the known error doesn't cover it.", "The values leave out spin–orbit coupling.", "The remaining notes are on the crystal's structure and ground state.", "The gap in r²SCAN+rVV10 is typically 20 to 30% too narrow, by our tests.", "With spin–orbit coupling a gap in r²SCAN+rVV10 is usually too narrow, so it needn't be nearer the real one than the gap without."], "structure": {"cell": {"a": 4.493, "c": 24.971}, "sites": [["Cs", "3a", 0, 0, 0], ["Ac", "3a", 0, 0, 0.1642], ["Se", "3a", 0, 0, 0.5674], ["S", "3a", 0, 0, 0.7696]], "relaxed_in": "r²SCAN+rVV10", "starting_structure": "a calculated one from the Alexandria database"}, "values": {"sites": {"Cs": {"Vzz_1e21_V_per_m2": -8.4, "asymmetry": 0.0, "isotope": "133Cs", "quadrupole_coupling_size_MHz": 0.696, "highest_NQR_line_MHz": 0.149}, "Ac": {"Vzz_1e21_V_per_m2": 14.4, "asymmetry": 0.0}, "Se": {"Vzz_1e21_V_per_m2": 0.58, "asymmetry": 0.0}, "S": {"Vzz_1e21_V_per_m2": 0.21, "asymmetry": 0.0, "Vzz_axis": "along c", "isotope": "33S", "quadrupole_coupling_size_MHz": 0.348, "highest_NQR_line_MHz": 0.174}}}, "ground_state": {"method": "r²SCAN+rVV10", "program": "dft", "energy_above_hull_meV_per_atom": 28, "magnetic_order": "none"}, "notes_on_the_results": {"notes": ["By Löwdin's projections, S's p orbital along the axis of Vzz holds 1.57 electrons, and the two across it 1.57 each on average. These counts move charge from anions to cations, so they compare only between sites with like neighbours, and to about 0.03 electron. In our tests an imbalance of under 0.2 electron followed the gradient poorly."]}, "run_times": {"this_property": ["r²SCAN+rVV10 single point with electric field gradients (4 atoms, 338 k-points): 20 s on 4 vCPUs (Intel Xeon).", "r²SCAN+rVV10 single point (4 atoms, 338 k-points): 34 s on 4 vCPUs (Intel Xeon).", "Together these used 3.6 vCPU-minutes."]}}